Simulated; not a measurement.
{"formula": "BaZrN2", "space_group": "P4/nmm", "property": "orbital make-up of the electronic states", "method": {"name": "r²SCAN, with Löwdin's projections of the states", "program": "our DFT code", "known_error": "In our tests on 61 crystals, our DFT code and VASP agreed within 0.05 eV on a centre and 1 point on a share nine times in ten, but another choice of orbitals often changes a share by 10 to 60% of itself, and typically moves a centre by 0.1 eV, or by 0.3 for an early metal's d and 0.7 for a metal's p."}, "notes": ["Our DFT code projects the states on free atoms' orbitals, made orthogonal by Löwdin's method, and our own script averages over energy, so counts and shares are approximate.", "A shell's centre is the mean energy of the middle 80% of its filled states, over all its element's atoms, and its marks are the means around their 10% and 90% points. Its count includes its share of the bonds, so a formally empty shell has one too.", "What a shell has below the lowest energy that is counted, as in the 2s bands of N, O and F, is left out, so its count can be short.", "Energies are from the valence-band top, and states are counted down to −12 eV, or −17 for Ba 5p. A shell may have gaps between its marks, so its centre is a mean and needn't be a level. Weight in a distant band can pull a mark far out, and the centre too.", "The shares of the highest filled and the lowest empty state are means over any states that are degenerate with them. Those within 0.3 eV can differ, since a flatter band nearby can outweigh that state.", "The rest of the states lies in shells that aren't named, such as most elements' outer s, or in no orbital, as between the atoms. Most metals' empty p shells aren't projected on, so their neighbours' counts and shares take in part of that weight.", "The empty d shell of Ba is projected on for the shares, and not for the counts.", "The d shell of Ba is wide enough to take in part of the neighbours' states, so its weight in the filled states can be too high.", "These states are calculated without spin–orbit coupling, which would split Ba 5p.", "The remaining notes are on the crystal's structure and ground state.", "The gap in r²SCAN is typically 20 to 30% too narrow, by our tests."], "caution": "The crystal's structure or ground state is in some doubt; see the notes after the results.", "structure": {"origin_choice": 2, "cell": {"a": 4.17, "c": 8.401}, "sites": [["Ba", "2c", 0.25, 0.25, 0.3481], ["Zr", "2c", 0.25, 0.25, 0.9124], ["N", "2a", 0.75, 0.25, 0], ["N", "2c", 0.25, 0.25, 0.6754]], "relaxed_in": "r²SCAN", "starting_structure": "a calculated one from the Materials Project"}, "values": {"filled_shells": {"Ba 5p": {"electrons_per_atom": 5.9, "centre_eV": -12.26, "lower_mark_eV": -13.4, "upper_mark_eV": -11.2}, "Zr 4d": {"electrons_per_atom": 2.3, "centre_eV": -2.59, "lower_mark_eV": -4.8, "upper_mark_eV": -1.0}, "N 2p": {"electrons_per_atom": 4.3, "centre_eV": -1.73, "lower_mark_eV": -3.5, "upper_mark_eV": -0.6}}, "shares_within_0.3_eV_of_the_valence_band_top_percent": {"N 2p": 86, "Ba 5d": 4, "Zr 4d": 4, "the rest": 6}, "shares_within_0.3_eV_of_the_conduction_band_bottom_percent": {"Zr 4d": 92, "N 2p": 6, "Ba 5d": 2, "the rest": 1}, "shares_of_the_highest_filled_state_percent": {"N 2p": 92, "Ba 5d": 2, "Zr 4d": 1, "the rest": 5}, "shares_of_the_lowest_empty_state_percent": {"Zr 4d": 97, "Ba 5d": 2, "the rest": 1}}, "ground_state": {"method": "r²SCAN", "program": "our DFT code", "energy_above_hull_meV_per_atom": 0, "magnetic_order": "none"}, "notes_on_the_results": {"notes": ["The highest energy at which Ba 5p holds most of the states is −11.89 eV, and the next band begins 0.20 eV above that.", "The remaining notes are on the crystal's structure and ground state.", "Learned potentials relaxed some other structures of this formula and put them higher, and DFT didn't calculate them, so one may still be lower."]}, "run_times": {"this_property": ["Our DFT code, r²SCAN single point with density of states, 2 runs (8 atoms, 108 k-points, 1,183-point k-mesh for the density of states): 4 to 5 s each on 16 vCPUs (AMD EPYC).", "Of these, the runs added for the analysis of the shells used 80 vCPU-seconds.", "Of these, the runs added for the analysis of the band edges used 64 vCPU-seconds."]}}